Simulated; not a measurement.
{"formula": "Sr4As2O", "space_group": "I4/mmm", "property": "orbital make-up of the electronic states", "method": {"name": "r²SCAN+rVV10, with Löwdin's projections of the states", "program": "our DFT code", "known_error": "In our tests on 61 crystals, our DFT code and VASP agreed within 0.05 eV on a centre and 1 point on a share nine times in ten, but another choice of orbitals often changes a share by 10 to 60% of itself, and typically moves a centre by 0.1 eV, or by 0.3 for an early metal's d and 0.7 for a metal's p."}, "notes": ["Our DFT code projects the states on free atoms' orbitals, made orthogonal by Löwdin's method, and our own script averages over energy, so counts and shares are approximate.", "A shell's centre is the mean energy of the middle 80% of its filled states, over all its element's atoms, and its marks are the means around their 10% and 90% points. Its count includes its share of the bonds, so a formally empty shell has one too.", "What a shell has below the lowest energy that is counted, as in the 2s bands of N, O and F, is left out, so its count can be short.", "Energies are from the valence-band top, and states are counted down to −12 eV, or −17 for As 4s. A shell may have gaps between its marks, so its centre is a mean and needn't be a level. Weight in a distant band can pull a mark far out, and the centre too.", "The shares of the highest filled and the lowest empty state are means over any states that are degenerate with them. Those within 0.3 eV can differ, since a flatter band nearby can outweigh that state.", "The rest of the states lies in shells that aren't named, such as most elements' outer s, or in no orbital, as between the atoms. Most metals' empty p shells aren't projected on, so their neighbours' counts and shares take in part of that weight.", "The empty d shell of Sr is projected on for the shares, and not for the counts.", "The d shell of Sr is wide enough to take in part of the neighbours' states, so its weight in the filled states can be too high.", "The remaining notes are on the crystal's structure and ground state.", "The gap in r²SCAN+rVV10 is typically 20 to 30% too narrow, by our tests."], "structure": {"cell": {"a": 4.827, "c": 16.286}, "sites": [["Sr", "4c", 0, 0.5, 0], ["Sr", "4e", 0, 0, 0.1731], ["As", "4e", 0, 0, 0.3639], ["O", "2a", 0, 0, 0]], "relaxed_in": "r²SCAN+rVV10", "starting_structure": "a calculated one from the Materials Project"}, "values": {"filled_shells": {"As 4s": {"electrons_per_atom": 1.8, "centre_eV": -9.04, "lower_mark_eV": -9.2, "upper_mark_eV": -8.9}, "As 4p": {"electrons_per_atom": 5.0, "centre_eV": -0.99, "lower_mark_eV": -1.8, "upper_mark_eV": -0.4}, "O 2p": {"electrons_per_atom": 5.4, "centre_eV": -3.1, "lower_mark_eV": -3.7, "upper_mark_eV": -2.2}}, "shares_within_0.3_eV_of_the_valence_band_top_percent": {"As 4p": 82, "Sr 4d": 13, "O 2p": 2, "the rest": 4}, "shares_within_0.3_eV_of_the_conduction_band_bottom_percent": {"Sr 4d": 91, "As 4p": 4, "the rest": 5}, "shares_of_the_highest_filled_state_percent": {"As 4p": 82, "Sr 4d": 10, "O 2p": 4, "As 4s": 1, "the rest": 3}, "shares_of_the_lowest_empty_state_percent": {"Sr 4d": 96, "the rest": 4}}, "ground_state": {"method": "r²SCAN+rVV10", "program": "our DFT code", "energy_above_hull_meV_per_atom": 0, "magnetic_order": "none"}, "run_times": {"this_property": ["Our DFT code, r²SCAN+rVV10 single point with density of states, 2 runs (7 atoms, 6×6×6 k-mesh, 12×12×12 k-mesh for the density of states): 7 to 10 s each on 16 vCPUs (AMD EPYC).", "Of these, the runs added for the analysis of the shells used 1.9 vCPU-minutes.", "Of these, the runs added for the analysis of the band edges used 2.7 vCPU-minutes."]}}